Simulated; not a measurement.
{"property": "binding energies and charge levels of a defect pair", "host": "wurtzite GaN", "formula": "GaN", "space_group": "P6_3mc", "defect": "B on a site of Ga next to an interstitial Be", "symbol": "B_Ga–Be_i", "method": "The defects' values and the gaps are calculated by DFT, and not measured. The main ones are the hybrid HSE06's, with r²SCAN's beside them where those were obtained. The program is the DFT code, a plane-wave PAW code, at 420 eV, with one mean-value k-point in each supercell. In every functional the cell is held at r²SCAN's lattice, and the host's sites and the distances between them are r²SCAN's. At each charge r²SCAN relaxed many starts in the small cell (sites, bonds made or broken, spins and random moves), and the best of those in the main cell. HSE06 then relaxed the best few at the charges that might be stable, with further starts where a carrier might settle on one atom. Charged cells have Kumagai and Oba's correction (Phys. Rev. B 89, 195205), by our own code, with the static permittivity. Band edges are the perfect crystal's in the same functional, a hybrid's from a coarse mesh plus r²SCAN's change to a fine one, and they aren't shifted to the measured gap. As a check of the size, r²SCAN's lowest structures were relaxed again in the large cell. There is no spin–orbit coupling, dispersion term or vibrational energy. Each run's spin is collinear and fixed. Open shells with no net spin were tried only on dangling bonds in a covalent crystal, or where some moments had turned over by themselves. Holes on separate anions were mostly tried only with parallel spins, so their net spin is undecided.", "known_error": "Against 60 measured levels of pairs, most of them in Si and none a deep one in an oxide, this method's HSE06 missed by 0.09 eV on average and by at most 0.42, so close levels or spins may be in the wrong order, and 14 of the 60 came out metastable or at or beyond a band's edge. Against 18 measured binding energies HSE06 missed by 0.21 eV on average and by at most 0.74, nearly always binding too strongly. Other functionals' values weren't checked against measurements. Levels in wide-gap oxides and nitrides are probably less sure, since they move with the share of exact exchange. The large cell moved about 95% of r²SCAN's levels and bindings by 0.09 eV or less, though it tends to move a layered host's further. Searching 61 defects again, with three times the random moves, found a lower state in HSE06 for 5 of them, by 0.2 to 0.5 eV, and at 7 of 183 stable charges.", "definitions": "The two parts are nearest neighbours of their kinds of site, and an interstitial lies beside its partner or on an atom beside it. A binding energy is the separate parts' energy less the pair's, so it's positive where they attract. At a fixed charge the parts share it in the cheapest way that their counted states allow, which may leave a hole (h⁺) or an electron (e⁻) to the crystal. At a given Fermi level each has its own stable charge, and electrons come and go at that level. A neutral defect is the lowest of its neutral state and its charged ones with their carriers given to the crystal, at the band's edge or self-trapped. Each charge has the lowest sites, shape and spin that were found for it, so a level may join states on unlike sites. Levels are thermodynamic. Stable charges, structures and unlabelled values are HSE06's. A level at or just beyond an edge is of a localised state, and may lie inside the real gap, above all where HSE06's is too narrow. Another functional's values are for the same charges, from its own valence band, and may lie outside its own gap. They're left out where no such state was obtained in it, or its lowest isn't counted. A state isn't counted if a carrier has over 30% of its weight spread on the far half of the atoms, so shallow, hydrogen-like levels are missing, and such a donor or acceptor shows as charged across the gap. Nor is one in which the host breaks down at an extreme charge, by joining its anions with more holes than the parts bring or by further atoms leaving their sites, though most that have a milder charge's shape do count, as do most pairs with v_O at +2. Such states weren't searched in full. A state's energy is its cell's less the perfect cell's, with its electrons exchanged at the valence band's top and no reservoir for its atoms. Its nearest atoms are in Å from its middle. An atom's moment is the spin in its share of the cell, which can be a neighbour's dangling bond's. A small v is a vacancy.", "notes_with_values_in_HSE06_unless_they_name_another_method": [], "band_gap_eV": {"HSE06": 3.2, "r2SCAN": 2.35}, "binding_energies": {"at_fixed_charge": [{"reaction": "B_Ga(0) + Be_i(+2) → B_Ga–Be_i(+2)", "binding_eV": {"HSE06": 1.0, "r2SCAN": 0.98, "r2SCAN_in_the_large_cell": 0.96}}, {"reaction": "B_Ga(0) + Be_i(+2) + 2 e⁻ → B_Ga–Be_i(0)", "binding_eV": {"HSE06": 1.65}}], "by_fermi_level_in_HSE06": [{"fermi_level": "the valence band's top", "reaction": "B_Ga(+1) + Be_i(+2) + e⁻ → B_Ga–Be_i(+2)", "binding_eV": {"HSE06": 0.96}}, {"fermi_level": "mid-gap", "reaction": "B_Ga(0) + Be_i(+2) → B_Ga–Be_i(+2)", "binding_eV": {"HSE06": 1.0}}, {"fermi_level": "the conduction band's bottom", "reaction": "B_Ga(0) + Be_i(+2) + 2 e⁻ → B_Ga–Be_i(0)", "binding_eV": {"HSE06": 1.65}}], "between_neutral_defects_in_HSE06": {"binding_eV": {"HSE06": 1.65}, "with_their_carriers_in_the_crystal": ["Be_i(+2)"]}}, "stable_charges_in_HSE06": [2, 0], "charge_transition_levels": [{"transition": "(+2/0)", "above_valence_band_eV": {"HSE06": 2.87, "r2SCAN": 2.28, "r2SCAN_in_the_large_cell": 2.27}, "below_conduction_band_in_HSE06_eV": 0.32}], "levels_of_metastable_charges_between": [{"transition": "(+2/+1)", "above_valence_band_eV": {"HSE06": 3.12, "r2SCAN": 2.45}, "below_conduction_band_in_HSE06_eV": 0.07}, {"transition": "(+1/0)", "above_valence_band_eV": {"HSE06": 2.63, "r2SCAN": 2.1}, "below_conduction_band_in_HSE06_eV": 0.57}], "parts_alone": {"B_Ga": {"stable_charges_in_HSE06": [1, 0], "charge_transition_levels": [{"transition": "(+1/0)", "above_valence_band_eV": {"HSE06": 0.04, "r2SCAN": -0.42, "r2SCAN_in_the_large_cell": -0.44}, "below_conduction_band_in_HSE06_eV": 3.15}]}, "Be_i": {"stable_charges_in_HSE06": [2], "charge_transition_levels": []}}, "states": [{"method": "HSE06", "charge": 2, "stable_for_fermi_levels_eV": [0.0, 2.87], "net_spin_μB": 0, "structure": "One Be lies between the sites, with 4 N at 1.64 to 1.85 Å, 1 B at 1.88 Å and 3 Ga at 2.30 to 2.45 Å. One B lies 0.68 Å from a 4-fold site of Ga, with 3 N at 1.46 to 1.55 Å and 1 Be at 1.88 Å. Those two atoms are 1.88 Å apart.", "energy_eV": {"HSE06": 3532.164}, "of_which_Kumagai_Oba_correction_eV": 0.565, "nearest_atoms": ["Be 0.00 0.42 -0.84", "B 0.00 -0.42 0.84", "N 0.00 -0.03 2.25", "N 1.27 -0.65 -0.02", "N -1.27 -0.65 -0.01", "N 0.00 1.99 -0.35", "N 0.00 0.19 -2.61", "Ga 0.00 2.21 -2.28", "Ga -1.62 -0.83 -2.21", "Ga 1.61 -0.82 -2.21"], "next_state_found": {"method": "HSE06", "higher_by_eV": {"HSE06": 0.36}, "net_spin_μB": 0, "structure": "One B lies 0.50 Å from a 4-fold site of Ga, with 3 N at 1.50 to 1.59 Å. One Be lies between the sites, with 3 N at 1.59 to 1.80 Å and 3 Ga at 2.24 to 2.57 Å. Those two atoms are 2.18 Å apart."}}, {"method": "HSE06", "charge": 1, "stable_for_fermi_levels_eV": null, "net_spin_μB": 1, "structure": "One Be lies between the sites, with 4 N at 1.62 to 2.05 Å, 1 B at 1.89 Å and 3 Ga at 2.38 to 2.54 Å. One B lies 0.94 Å from a 4-fold site of Ga, with 3 N at 1.51 to 1.65 Å and 1 Be at 1.89 Å. Those two atoms are 1.89 Å apart. Its largest moments, in μB, are 0.49 on B.", "energy_eV": {"HSE06": 3535.287}, "of_which_Kumagai_Oba_correction_eV": 0.126}, {"method": "HSE06", "charge": 0, "stable_for_fermi_levels_eV": [2.87, 3.2], "net_spin_μB": 0, "structure": "One Be lies between the sites, with 2 N at 1.64 to 1.66 Å, 1 B at 1.99 Å and 1 Ga at 2.10 Å. One B lies 0.88 Å from a 4-fold site of Ga, with 3 N at 1.43 to 1.52 Å and 1 Be at 1.99 Å. Those two atoms are 1.99 Å apart. Of the host's other atoms, these have drawn apart: Ga–N from 1.95 to 2.98 Å.", "energy_eV": {"HSE06": 3537.914}, "of_which_Kumagai_Oba_correction_eV": 0, "nearest_atoms": ["Be -0.76 0.44 0.47", "B 0.76 -0.44 -0.47", "N 0.60 -0.35 0.94", "N 0.18 -1.71 -1.08", "N 1.57 0.69 -1.08", "N -1.58 0.92 -0.88", "Ga -1.71 0.99 2.27", "Ga 1.69 -2.83 -0.40", "Ga 3.29 -0.06 -0.40", "Ga -1.64 2.80 -0.35", "Ga -3.24 0.03 -0.35"], "next_state_found": {"method": "HSE06", "higher_by_eV": {"HSE06": 0.3}, "net_spin_μB": 0, "structure": "One Be lies between the sites, with 3 N at 1.57 to 1.68 Å, 1 B at 2.04 Å and 2 Ga at 2.32 to 2.49 Å. One B lies 0.75 Å from a 4-fold site of Ga, with 3 N at 1.48 to 1.52 Å and 1 Be at 2.04 Å. Those two atoms are 2.04 Å apart. Of the host's other atoms, these have drawn together: Ga–Ga from 3.18 to 2.39 Å. Of the host's other atoms, these have drawn apart: Ga–N from 1.95 to 3.31 Å and N–Ga from 1.95 to 3.03 Å."}}], "search": {"charges_tried": [-2, -1, 0, 1, 2, 3, 4], "r2SCAN_relaxations_in_the_small_cell": 433, "r2SCAN_relaxations_in_the_main_cell": 41, "HSE06_relaxations": 13}, "host_crystal": {"lattice": "relaxed in r²SCAN", "primitive_cell_Å": ["3.1830 0.0000 0.0000", "-1.5915 2.7566 0.0000", "0.0000 0.0000 5.1833"], "atoms_Å": ["Ga 0.0000 1.8377 0.0001", "Ga 1.5915 0.9189 2.5917", "N 0.0000 1.8377 1.9530", "N 1.5915 0.9189 4.5447"], "static_permittivity_in_r2SCAN_xx_yy_zz": [9.6, 9.6, 10.6], "supercells": {"small": {"atoms": 72, "nearest_image_Å": 9.9}, "main": {"atoms": 156, "nearest_image_Å": 12.6, "matrix": [[3, -1, 1], [-2, -3, 2], [1, -2, -2]], "k_point": [0.23, 0.27, 0.25]}, "large": {"atoms": 312, "nearest_image_Å": 16.4}}}, "run_times": ["search of many r²SCAN relaxations, four at a time, in the small cell, 11 runs (72 to 73 atoms): 616 to 1,497 s each on 16 vCPUs (AMD EPYC).", "r²SCAN relaxation, in the main cell, 42 runs: 49 to 251 s each on 8 vCPUs (AMD EPYC).", "HSE06 band edges, in the primitive cell (4 atoms): 11 s on 32 vCPUs (AMD EPYC).", "r²SCAN band edges, in the primitive cell, 2 runs (4 atoms): 6 to 9 s each on 32 vCPUs (AMD EPYC).", "HSE06 relaxation, in the main cell, 14 runs: 6 to 12 s each on one H100.", "r²SCAN relaxation, in the large cell: 58 s on 32 vCPUs (AMD EPYC).", "r²SCAN relaxation, in the large cell, 2 runs: 6 to 7 s each on one H100."]}